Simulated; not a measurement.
{"title": "The residual resistivity of Mo (bcc) with Ge on sites of Mo, 6.0 for each 100 of all its sites", "composition, at.%": {"Mo": 94.0, "Ge": 6.0}, "the perfect crystal": "Mo (bcc), Im-3m (229)", "series": ["The residual resistivity of Mo (bcc) with Ge on sites of Mo", "The residual resistivity of Mo (bcc) with defects, about 6 for each 100 of all the crystal's sites", "The residual resistivity of metals with Ge on sites of the host, about 6 for each 100 of all the crystal's sites"], "method": "The Kubo–Greenwood formula, summed by our own script on the levels and velocities of plane-wave PAW DFT in VASP 6.6.1, in r²SCAN, PBEsol and LDA, all on structures that PBEsol relaxed at 400 eV on 2×2×2 k-points. Each method has one self-consistent run on each cell, on 8 other inequivalent k-points, at 400 eV, with a Gaussian smearing of 0.1 eV and the PBE PAW datasets Ge and Mo. The runs have no spin, and no moments were tried. A periodic cell conducts perfectly by itself, so each one's conductivity, as a mean over directions, was summed with an added scattering rate η of 0.1 to 0.5 eV (a Lorentzian's half width), and fitted to 1/(ρ + aη) + cη. The result is the cells' mean ρ, and the extrapolation is our own. The atoms are at rest, so it leaves out phonons, as well as grain boundaries, surfaces, spin–orbit coupling and localisation beyond the cell.", "structures found by": "Three supercells of different shapes each had 200 Mo sites. In each, 12 random Mo atoms were replaced by Ge. Each cell was shaken and relaxed on the learned potential PET-MAD, and PBEsol then relaxed its atoms and its cell. The disorder is frozen in, and wasn't annealed. We didn't calculate whether the crystal would hold so much, or would hold it in this form, so a real film may instead have other defects, clusters or a second phase.", "our tests": "We compared about 680 of our results with about 3 defects for each 100 sites, in PBEsol, with the dilute limit by another method and program, which they needn't match exactly. In hosts with ample carriers, about 530 defects with no spin gave a median of 0.99 times that limit, with four fifths between 0.78 and 1.22 times, and all between 0.3 and 2.5. Another 70 weak scatterers, whose limit is under 5 µΩ·cm, gave 0.8 to 2.3 times, and 34 that were run with spin 0.2 to 1.9. In semimetals and other hosts with few carriers, 46 gave 0.1 to 3.3 times. That leaves out the cases that we call unresolved and ten whose guests lay in another place, and no larger amount was compared. The functionals share these errors, so their spread is no bound on them.", "lab check": "This method narrowly passed its lab check on crystals. r²SCAN (or PBEsol, for three with moments) was off by a factor of 1.32 on average, where our limit for passing is 1.35, against the measured residual resistivities of 21 crystals with 2 to 26% of vacancies or solutes. It gave 0.6 to 1.3 times the measured value, but 3.5 times for one nitride whose perfect crystal is unstable. It put in the right order all ten pairs that differ only in amount, and whose measured values differ by over 20%. None had interstitials or exchanged atoms, and none was of NiAl, TiN, Ru, Mo, Rh or Ir.", "results": {"r²SCAN": {"the residual resistivity, in µΩ·cm": 45.8, "the same from each cell alone, µΩ·cm": [45.6, 45.0, 46.7], "the same from η of 0.2 to 0.6 eV, µΩ·cm": 47.7, "the same for the perfect crystal, which should give zero, µΩ·cm": 0.1, "states at the Fermi level, per eV and atom": 0.53, "the perfect crystal's states there": 0.52}, "PBEsol": {"the residual resistivity, in µΩ·cm": 44.3, "the same from each cell alone, µΩ·cm": [44.2, 43.9, 44.9], "the same from η of 0.2 to 0.6 eV, µΩ·cm": 46.1, "the same for the perfect crystal, which should give zero, µΩ·cm": 0.1, "states at the Fermi level, per eV and atom": 0.58, "the perfect crystal's states there": 0.57}, "LDA": {"the residual resistivity, in µΩ·cm": 43.9, "the same from each cell alone, µΩ·cm": [44.1, 43.3, 44.3], "the same from η of 0.2 to 0.6 eV, µΩ·cm": 45.7, "the same for the perfect crystal, which should give zero, µΩ·cm": 0.1, "states at the Fermi level, per eV and atom": 0.58, "the perfect crystal's states there": 0.57}}, "the methods' range, as % of their mean": 4, "the resistivity over the number of defects for each 100 of all the sites, µΩ·cm": {"r²SCAN": 7.6, "PBEsol": 7.4, "LDA": 7.3}, "each element's rough share of the states at the Fermi level within the atoms' spheres, in r²SCAN, %": {"Mo": 99, "Ge": 1}, "the relaxed cells, in PBEsol": {"density, g/cm³": 10.4, "the perfect crystal's density, g/cm³": 10.5, "swelling over the perfect crystal with as many sites, % by volume (unsure by 0.5 points or more)": -0.5, "the largest principal strain of any cell against the perfect crystal, at equal volumes, % (unsure by up to 2 points)": 0.1, "rms move of the atoms from their sites, Å": 0.03, "shortest and typical distance from an atom of the first element to the nearest of the second, Å": {"Ge–Ge": [2.81, 3.3], "Ge–Mo": [2.64, 2.69], "Mo–Mo": [2.63, 2.67]}}, "the first cell": {"vectors, Å": [[-3.12, -6.243, -12.472], [3.117, -12.462, 6.225], [-14.023, -1.556, 4.67]], "atoms, Å": [["Ge", -4.69, -17.15, -4.71], ["Ge", -7.79, -17.14, 1.56], ["Ge", -1.61, -14.09, -1.63], ["Ge", 0.04, -12.41, 0.04], ["Ge", -9.34, -9.41, -0.01], ["Ge", -9.34, -6.17, 0.0], ["Ge", -9.36, -12.46, 6.23], ["Ge", -1.56, -4.67, -1.63], ["Ge", 0.0, -9.33, 3.12], ["Ge", -4.67, -7.79, 4.67], ["Ge", -1.56, -4.7, 1.61], ["Ge", -10.92, -4.68, 4.66], ["Mo", -9.36, -18.7, -3.14], ["Mo", -7.77, -17.16, -4.67], ["Mo", -6.24, -15.59, -6.25], ["Mo", -6.26, -18.72, -3.11], ["Mo", -3.11, -15.59, -6.29], ["Mo", -1.55, -14.02, -7.77], ["Mo", -1.59, -17.18, -4.7], ["Mo", -14.02, -14.03, -4.7], ["Mo", -12.48, -12.51, -6.25], ["Mo", -14.03, -17.15, -1.57], ["Mo", -12.47, -15.58, -3.13], ["Mo", -10.92, -14.02, -4.69], ["Mo", -9.38, -12.46, -6.23], ["Mo", -7.81, -10.94, -7.79], ["Mo", -6.26, -9.35, -9.35], ["Mo", -4.68, -7.84, -10.92], ["Mo", -12.5, -18.7, -0.03], ["Mo", -10.92, -17.17, -1.58], ["Mo", -9.36, -15.6, -3.13], ["Mo", -7.8, -14.03, -4.72], ["Mo", -6.23, -12.45, -6.22], ["Mo", -4.67, -10.91, -7.82], ["Mo", -3.1, -9.36, -9.33], ["Mo", -7.8, -17.14, -1.54], ["Mo", -6.26, -15.58, -3.12], ["Mo", -4.68, -14.07, -4.69], ["Mo", -3.12, -12.47, -6.24], ["Mo", -1.55, -10.92, -7.79], ["Mo", -4.68, -17.16, -1.61], ["Mo", -3.14, -15.61, -3.16], ["Mo", -1.56, -14.04, -4.66], ["Mo", 0.02, -15.62, -3.16], ["Mo", -15.6, -9.34, -6.23], ["Mo", -14.03, -7.83, -7.8], ["Mo", -14.01, -10.92, -4.72], ["Mo", -12.46, -9.36, -6.22], ["Mo", -10.91, -7.8, -7.81], ["Mo", -14.03, -14.03, -1.57], ["Mo", -12.47, -12.47, -3.13], ["Mo", -10.9, -10.9, -4.69], ["Mo", -9.35, -9.35, -6.23], ["Mo", -7.79, -7.82, -7.79], ["Mo", -6.23, -6.27, -9.34], ["Mo", -12.47, -15.59, -0.01], ["Mo", -10.91, -14.04, -1.57], ["Mo", -9.35, -12.49, -3.13], ["Mo", -7.79, -10.9, -4.67], ["Mo", -6.24, -9.35, -6.24], ["Mo", -4.68, -7.77, -7.79], ["Mo", -3.11, -6.25, -9.37], ["Mo", -10.88, -17.13, 1.55], ["Mo", -9.37, -15.56, -0.03], ["Mo", -7.77, -14.03, -1.59], ["Mo", -6.23, -12.47, -3.13], ["Mo", -4.67, -10.93, -4.69], ["Mo", -3.12, -9.35, -6.22], ["Mo", -1.56, -7.8, -7.79], ["Mo", -6.23, -15.57, -0.03], ["Mo", -4.65, -14.03, -1.57], ["Mo", -3.13, -12.45, -3.14], ["Mo", -1.57, -10.92, -4.69], ["Mo", -3.13, -15.6, 0.0], ["Mo", 0.0, -12.46, -3.12], ["Mo", 0.0, -15.57, -0.02], ["Mo", -14.03, -7.79, -4.67], ["Mo", -12.49, -6.25, -6.25], ["Mo", -14.03, -10.91, -1.58], ["Mo", -12.48, -9.34, -3.11], ["Mo", -10.91, -7.78, -4.69], ["Mo", -9.34, -6.25, -6.23], ["Mo", -12.48, -12.48, -0.01], ["Mo", -10.92, -10.95, -1.59], ["Mo", -9.36, -9.37, -3.09], ["Mo", -7.79, -7.79, -4.68], ["Mo", -6.23, -6.24, -6.23], ["Mo", -4.68, -4.65, -7.8], ["Mo", -12.47, -15.58, 3.1], ["Mo", -10.91, -14.02, 1.54], ["Mo", -9.36, -12.44, 0.0], ["Mo", -7.77, -10.94, -1.58], ["Mo", -6.23, -9.35, -3.13], ["Mo", -4.68, -7.8, -4.68], ["Mo", -3.11, -6.23, -6.25], ["Mo", -9.37, -15.57, 3.11], ["Mo", -7.79, -14.05, 1.54], ["Mo", -6.22, -12.48, -0.01], ["Mo", -4.67, -10.91, -1.57], ["Mo", -3.11, -9.34, -3.11], ["Mo", -1.55, -7.81, -4.69], ["Mo", -6.22, -15.56, 3.11], ["Mo", -4.67, -14.02, 1.55], ["Mo", -3.11, -12.45, -0.01], ["Mo", -1.56, -10.87, -1.57], ["Mo", -14.01, -10.9, 1.57], ["Mo", -1.56, -14.02, 1.54], ["Mo", 1.57, -14.02, 1.56], ["Mo", -15.58, -6.24, -3.11], ["Mo", -14.02, -7.79, -1.57], ["Mo", -12.49, -6.25, -3.1], ["Mo", -12.44, -9.35, 0.0], ["Mo", -10.92, -7.79, -1.58], ["Mo", -9.34, -6.24, -3.06], ["Mo", -7.81, -4.68, -4.7], ["Mo", -12.45, -12.44, 3.1], ["Mo", -10.92, -10.94, 1.56], ["Mo", -7.77, -7.79, -1.58], ["Mo", -6.23, -6.23, -3.12], ["Mo", -4.69, -4.67, -4.69], ["Mo", -10.93, -14.03, 4.66], ["Mo", -9.34, -12.46, 3.14], ["Mo", -7.77, -10.95, 1.57], ["Mo", -6.25, -9.36, -0.01], ["Mo", -4.67, -7.79, -1.54], ["Mo", -3.14, -6.25, -3.15], ["Mo", -1.54, -4.68, -4.66], ["Mo", -9.35, -15.54, 6.22], ["Mo", -7.77, -14.02, 4.64], ["Mo", -6.23, -12.47, 3.1], ["Mo", -4.67, -10.91, 1.54], ["Mo", -3.13, -9.34, 0.0], ["Mo", -1.55, -7.77, -1.57], ["Mo", -4.66, -14.0, 4.67], ["Mo", -3.12, -12.47, 3.1], ["Mo", -1.58, -10.88, 1.57], ["Mo", 0.0, -9.37, 0.03], ["Mo", -1.56, -14.03, 4.66], ["Mo", 0.0, -12.43, 3.08], ["Mo", -12.4, -12.43, 6.24], ["Mo", -14.03, -4.67, -1.57], ["Mo", -14.01, -7.81, 1.52], ["Mo", -12.43, -6.21, -0.01], ["Mo", -10.93, -4.66, -1.59], ["Mo", -12.46, -9.34, 3.11], ["Mo", -10.92, -7.8, 1.57], ["Mo", -7.76, -4.65, -1.58], ["Mo", -6.23, -3.11, -3.11], ["Mo", -10.91, -10.86, 4.65], ["Mo", -9.36, -9.35, 3.07], ["Mo", -7.77, -7.8, 1.56], ["Mo", -6.26, -6.23, -0.01], ["Mo", -4.64, -4.67, -1.57], ["Mo", -3.13, -3.08, -3.14], ["Mo", -10.91, -14.04, 7.8], ["Mo", -7.77, -10.89, 4.65], ["Mo", -6.24, -9.36, 3.09], ["Mo", -4.66, -7.79, 1.58], ["Mo", -3.15, -6.25, -0.02], ["Mo", -7.78, -14.02, 7.79], ["Mo", -6.26, -12.48, 6.21], ["Mo", -4.67, -10.89, 4.66], ["Mo", -3.09, -9.36, 3.09], ["Mo", -1.57, -7.74, 1.55], ["Mo", 0.01, -6.26, -0.02], ["Mo", -3.14, -12.48, 6.21], ["Mo", -1.56, -10.92, 4.71], ["Mo", 0.02, -12.48, 6.19], ["Mo", 1.57, -10.94, 4.69], ["Mo", -14.0, -4.66, 1.51], ["Mo", -12.5, -6.25, 3.1], ["Mo", -10.92, -4.66, 1.58], ["Mo", -9.35, -3.14, -0.01], ["Mo", -12.45, -9.32, 6.21], ["Mo", -10.89, -7.76, 4.66], ["Mo", -9.35, -6.23, 3.05], ["Mo", -7.75, -4.66, 1.57], ["Mo", -6.23, -3.11, -0.01], ["Mo", -10.93, -10.89, 7.8], ["Mo", -9.35, -9.37, 6.2], ["Mo", -7.76, -7.79, 4.67], ["Mo", -6.25, -6.23, 3.1], ["Mo", -4.64, -4.66, 1.56], ["Mo", -3.12, -3.12, 0.0], ["Mo", -1.56, -1.59, -1.56], ["Mo", -9.35, -12.47, 9.32], ["Mo", -7.77, -10.88, 7.79], ["Mo", -6.26, -9.36, 6.23], ["Mo", -3.13, -6.23, 3.12], ["Mo", 0.02, -3.1, -0.01], ["Mo", -1.6, -7.78, 4.69], ["Mo", 0.02, -6.28, 3.13], ["Mo", -12.49, -3.11, 3.1], ["Mo", -12.51, -6.24, 6.24], ["Mo", -9.34, -3.09, 3.1], ["Mo", -7.8, -1.57, 1.56], ["Mo", -7.82, -4.67, 4.67], ["Mo", -6.24, -3.12, 3.11], ["Mo", -4.68, -1.53, 1.55], ["Mo", 0.0, -18.7, -6.24]]}, "run_times": ["relaxations with the learned potential PET-MAD, and not DFT, 4 runs (200 atoms): 15 to 41 s each on 4 vCPUs (AMD EPYC, Intel Xeon).", "PBEsol relaxation, in VASP, 8 runs (200 atoms): 398 to 1,354 s each on 32 vCPUs (AMD EPYC, Intel Xeon).", "r²SCAN single point with optical matrix elements, in VASP, 6 runs (200 atoms): 1,733 to 3,648 s each on 32 vCPUs (AMD EPYC).", "PBEsol single point with optical matrix elements, in VASP, 6 runs (200 atoms): 1,168 to 2,918 s each on 32 vCPUs (AMD EPYC).", "LDA single point with optical matrix elements, in VASP, 6 runs (200 atoms): 1,130 to 2,623 s each on 32 vCPUs (AMD EPYC, Intel Xeon)."]}